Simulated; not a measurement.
{"formula": "CsYZnSe3", "space_group": "Cmcm", "property": "an insulator's gap by self-consistent GW, with excitons in the screening", "method": {"name": "QSGW with the vertex, starting from the crystal as relaxed in r²SCAN+rVV10", "program": "VASP 6.6.1; our DFT code", "as_run": ["QSGW with the vertex, by VASP on top of our DFT code's G₀W₀, on the structure that r²SCAN+rVV10 relaxed in our DFT code, without spin–orbit coupling or phonons. Starting from HSE06, the levels and orbitals are iterated in both G and the screening, first plainly and then with the attraction between electrons and holes in the screening."], "by_quantity": ["band gap, least direct gap: QSGW with the vertex"], "in_general": "Quasiparticle self-consistent GW, with a vertex that adds the attraction between electrons and holes to its screening, and so removes most of plain QSGW's excess. A like method missed measured gaps by 0.3 eV on average over 101 crystals (Großmann and colleagues, 2025). Spin–orbit coupling and phonons, which both narrow gaps, are left out. Our DFT code calculates the first step and VASP the further cycles. Our own scripts extrapolate the first step in plane waves and k-points, add the cycles' change, corrected for their coarse mesh, and interpolate onto denser bands.", "caveats": ["The vertex's step is from 6 k-points, with 48 filled bands and 34 empty ones. The numerical error is about ±0.30 eV, its largest part from the vertex's bands and cycles."]}, "notes": ["QSGW with the vertex, by VASP on top of our DFT code's G₀W₀, on the structure that r²SCAN+rVV10 relaxed in our DFT code, without spin–orbit coupling or phonons. Starting from HSE06, the levels and orbitals are iterated in both G and the screening, first plainly and then with the attraction between electrons and holes in the screening.", "The attraction between electrons and holes makes the electrons screen more strongly, and that is what narrows the gap."], "values": {"band_gap_by_QSGW_with_the_vertex_in_eV": 4.06, "least_direct_gap_by_QSGW_with_the_vertex_in_eV": 4.11}, "structure": {"cell": {"a": 4.129, "b": 15.784, "c": 10.908}, "sites": [["Cs", "4c", 0, 0.2589, 0.25], ["Y", "4a", 0, 0, 0], ["Zn", "4c", 0, 0.5409, 0.25], ["Se", "4c", 0, 0.946, 0.25], ["Se", "8f", 0, 0.3807, 0.5587]], "relaxed_in": "r²SCAN+rVV10", "starting_structure": "a measured one from the Crystallography Open Database"}, "notes_on_the_results": {"notes": ["Band gap by QSGW with the vertex: 4.06 eV, indirect, from Γ to the zone-boundary point k = (0, 1, 0). The least direct gap is 4.11 eV, at Γ. Other k-points, in another valley or along a flat band, lie so near an edge in energy that whether the gap is direct is too close to tell. Taken at face value, the conduction band is 0.05 eV higher at Γ than at the zone-boundary point k = (0, 1, 0). Here k is in the reciprocal axes of the conventional cell.", "Between the two edge states HSE06 gives a gap of 3.05 eV, one step of GW from it gives 3.99, QSGW gives 4.34 and QSGW with the vertex gives 4.06."], "on_the_method": {"uncertainty_of_the_calculation": {"band gap": "0.3 eV"}}}, "run_times": {"this_calculation": ["Our DFT code, G₀W₀@HSE06 quasiparticle energies with their ground state, 2 runs (12 atoms, 887 bands, 100 eV screening cutoff): 30 s (10 k-points) and 91 s (20 k-points) on 16 vCPUs (AMD EPYC).", "Our DFT code, G₀W₀@r²SCAN quasiparticle energies with their ground state, 2 runs (12 atoms, 4 k-points): 17 s (887 bands, 100 eV screening cutoff) and 77 s (956 bands, 105 eV screening cutoff) on 4 vCPUs.", "Our DFT code, G₀W₀@r²SCAN quasiparticle energies with their ground state (12 atoms, 4 k-points, 1,799 bands, 165 eV screening cutoff): 40 s on 16 vCPUs (AMD EPYC).", "Our DFT code, G₀W₀@r²SCAN quasiparticle energies with their ground state (12 atoms, 4 k-points, 3,471 bands, 260 eV screening cutoff): 4.1 min on 60 vCPUs (AMD EPYC).", "Our DFT code, r²SCAN+rVV10 single point with band energies, 2 runs (12 atoms, 48 k-points): 8 s (bands at 3 k-points) and 10 s (bands at 8 k-points) on 4 vCPUs."]}}